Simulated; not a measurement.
{"formula": "VSbF10", "space_group": "P-1", "property": "Mössbauer parameters", "of": {"nucleus": "121Sb"}, "method": {"name": "r²SCAN+rVV10", "program": "dft", "known_error": "In our tests its isomer shifts missed 16 measured ones by 0.5 mm/s on average, and its quadrupole couplings missed 83 measured ones of various elements, three of them Sb's, by 10% in the median."}, "notes": ["The parameters are for atoms at rest. Velocities are for the γ ray of 37.13 keV. The coupling is eQVzz, for the ground level's tabulated quadrupole moment Q of −543 mb (Stone, IAEA, INDC(NDS)-0833, 2021).", "The isomer shift is against InSb, from the density at the nucleus by a straight line that is fitted to the measured shifts of 16 sites. In our tests that line put InSb itself at +0.47 mm/s, and not at zero. How well it ranks similar crystals hasn't been tested.", "Spin–orbit coupling is left out, which can move the gradients at and beside Sb. In our tests it moved some heavy elements' by next to nothing, and Bi's in Bi₂Se₃ by over half.", "The remaining notes are on the crystal's structure and ground state.", "The gap of a halide in r²SCAN+rVV10 is typically 25 to 35% too narrow, by our tests."], "caution": "The crystal's structure or ground state is in some doubt; see the notes after the results.", "values": {"sites": {"Sb": {"isomer_shift_mm_per_s": 9.77, "quadrupole_coupling_mm_per_s": 3.53, "Vzz_1e21_V_per_m2": -8.06, "asymmetry": 0.64, "Vzz_axis": "towards a neighbouring F"}}}, "structure": {"cell": {"a": 5.493, "b": 7.071, "c": 9.345, "alpha": 84.1, "beta": 73.52, "gamma": 80.49}, "sites": [["V", "2i", 0.1543, 0.3897, 0.2385], ["Sb", "2i", 0.4564, 0.2426, 0.6972], ["F", "2i", -0.0107, 0.2687, 0.162], ["F", "2i", 0.0909, 0.2804, 0.4141], ["F", "2i", 0.1622, 0.5928, 0.1208], ["F", "2i", 0.2202, 0.0709, 0.7391], ["F", "2i", 0.1941, 0.4514, 0.6556], ["F", "2i", 0.276, 0.9357, 0.2644], ["F", "2i", 0.3155, 0.5578, 0.3474], ["F", "2i", 0.3511, 0.3269, 0.892], ["F", "2i", 0.455, 0.2809, 0.1666], ["F", "2i", 0.4407, 0.7886, 0.5079]], "relaxed_in": "r²SCAN+rVV10", "starting_structure": "a guess, made by putting other elements into another crystal's structure, and relaxing or resizing it with learned potentials"}, "ground_state": {"method": "r²SCAN+rVV10", "program": "dft", "energy_above_hull_meV_per_atom": 0, "magnetic_order": "none"}, "notes_on_the_results": {"notes": ["By Löwdin's projections, Sb's valence shell holds 0.88 s and 1.45 p electrons, of which the p orbital along the axis of Vzz holds 0.48 electrons, and the two across it 0.48 each on average. These counts move charge from anions to cations, so they compare only between sites with like neighbours, and to about 0.03 electron. In our tests an imbalance of under 0.2 electron followed the gradient poorly. In a few test crystals an s electron was worth about −19 mm/s of shift, and a p electron +1.", "The remaining notes are on the crystal's structure and ground state.", "The crystal's relaxation moved far from the starting structure."]}, "run_times": {"this_property": ["r²SCAN+rVV10 single point with electric field gradients (24 atoms, 120 k-points): 19 s on 16 vCPUs (AMD EPYC).", "r²SCAN+rVV10 single point (24 atoms, 120 k-points): 31 s on 16 vCPUs (AMD EPYC).", "Together these used 13 vCPU-minutes."]}}